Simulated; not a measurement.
{"formula": "ScTi2Nb", "space_group": "P4/mmm", "property": "magnetic ground state among collinear orders", "method": {"name": "r²SCAN", "program": "dft", "known_error": "On metals with no moment on V to Ni or in an f shell in our tests, it told rightly whether a magnet has a net moment or is an antiferromagnet in 4 of 7, gave moments to 7 of 18 that have no magnetic order, and made weak magnets' moments several times too large. Its competing phases and elements may have used any of our builds. Put on one zero, their energies agreed within 0.13 meV per atom in nine of ten, but about one magnetic run in fifty ended in another state."}, "notes": ["The moments are spins alone, and a site's is that within a sphere whose radius is about 0.4 of its atom's shortest bond.", "r²SCAN can give a metal moments that are too large, or that the real one lacks, and can choose the wrong order."], "caution": "Some of these results are doubtful; see the notes after them.", "values": {"magnetic_order": "antiferromagnetic", "kind_of_order_is_decided_in_this_method": true, "net_moment_μB_per_formula_unit": 0.0, "site_moments_μB": {"Ti": [0.89, -0.89]}, "list_of_orders": [{"order": "the ground state's order (spins opposed in all of the Ti–Ti pairs at 2.89 Å, all at 3.38 Å and all at 3.90 Å)", "energy_meV_per_magnetic_atom": -32}, {"order": "spins opposed in all of the Ti–Ti pairs at 2.89 Å, all at 3.38 Å and none at 3.90 Å", "energy_meV_per_magnetic_atom": -28}, {"order": "spins opposed in all of the Ti–Ti pairs at 2.89 Å, none at 3.38 Å and none at 3.90 Å (0.3 μB on Sc and 0.4 μB on Ti)", "energy_meV_per_magnetic_atom": -1.6}, {"order": "parallel spins (0.3 μB on Sc, 0.4 μB on Ti and 0.2 μB on Nb)", "energy_meV_per_magnetic_atom": 0}]}, "structure": {"cell": {"a": 3.381, "c": 6.79}, "sites": [["Sc", "1a", 0, 0, 0], ["Ti", "2h", 0.5, 0.5, 0.2874], ["Nb", "1b", 0, 0, 0.5]], "relaxed_in": "r²SCAN", "starting_structure": "a calculated one from the Alexandria database"}, "ground_state": {"method": "r²SCAN", "program": "dft", "energy_above_hull_meV_per_atom": 76}, "notes_on_the_results": {"notes": ["By their coarse meshes of k-points, the list's energies can be several meV off.", "Spins are opposed in all of the Ti–Ti pairs at 2.89 Å and in all at 3.38 Å. The spins form alternating (112) layers, 2.0 Å apart.", "This is the lowest state found from 22 collinear starts. The list's distances and energies, per Ti, are from rougher runs with fewer k-points, on one structure close to the final one. With the two compared states relaxed and with the full k-points, this state lies 24 meV per Ti below the state that parallel spins led to. The list leaves out further states, from −0.9 up."]}}